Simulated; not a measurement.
{"formula": "ZrGeO4", "space_group": "I4_1/a", "property": "electronic permittivity and Born charges", "method": {"name": "HSE06 perturbation theory, with the ions held, on the structure from r²SCAN", "program": "dft", "known_error": "In our tests of HSE06 on 19 crystals without moments, the electronic permittivity was typically 2% from the measured one, and at worst 35% too low."}, "notes": ["The indices and the reflectance, at normal incidence, hold well below the gap and above the vibrations, and the polarisability is by Clausius and Mossotti's relation. A single permittivity is a mean over directions, and the single index and the reflectance follow from the mean electronic permittivity. The principal indices are listed lowest first, and the birefringence is their spread.", "Tensors have x along a and y in the plane of a and b, and a Born tensor is that of the atom at its site's listed position, with a row for each direction of the field.", "The structure's stability wasn't tested in HSE06.", "The remaining notes are on the crystal's structure and ground state.", "The gap in r²SCAN is typically 20 to 30% too narrow, by our tests."], "structure": {"origin_choice": 2, "cell": {"a": 4.873, "c": 10.594}, "sites": [["Zr", "4a", 0, 0.25, 0.125], ["Ge", "4b", 0, 0.25, 0.625], ["O", "16f", 0.1721, 0.0165, 0.2934]], "relaxed_in": "r²SCAN", "starting_structure": "a measured one from the Crystallography Open Database"}, "values": {"electronic_permittivity": 4.28, "refractive_index": 2.07, "principal_refractive_indices": [2.033, 2.086, 2.086], "birefringence": 0.053, "reflectance_below_the_gap": 0.121, "electronic_polarisability_Å3_per_formula_unit": 7.84, "electronic_permittivity_tensor": [[4.35, 0, 0], [0, 4.35, 0], [0, 0, 4.13]], "born_charges_e": [{"site": "Zr", "mean": 5.19, "tensor": [[5.21, -0.04, 0], [0.04, 5.21, 0], [0, 0, 5.16]]}, {"site": "Ge", "mean": 3.96, "tensor": [[4.2, 0.01, 0], [-0.01, 4.2, 0], [0, 0, 3.5]]}, {"site": "O", "mean": -2.29, "tensor": [[-2.36, -0.54, -0.39], [-0.56, -2.34, 0.33], [-0.24, 0.33, -2.17]]}]}, "ground_state": {"method": "r²SCAN", "program": "dft", "energy_above_hull_meV_per_atom": 0, "magnetic_order": "none"}, "run_times": {"this_property": ["HSE06 single point (12 atoms, 3×3×3 k-mesh): 13 s on 16 vCPUs (AMD EPYC).", "HSE06 DFPT permittivity and Born charges with their ground state (12 atoms, 3×3×3 k-mesh, 4×4×4 k-mesh for the field's response in a reduced basis, 3×3×3 k-mesh for the exact exchange in that response): 7.4 min on 16 vCPUs (AMD EPYC).", "Together these used 2.0 vCPU-hours."]}}